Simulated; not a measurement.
{"formula": "PrPm3Sm2N6", "space_group": "C2/m", "property": "orbital make-up of the electronic states", "method": {"name": "r²SCAN, with Löwdin's projections of the states", "program": "our DFT code", "known_error": "In our tests on 61 crystals, our DFT code and VASP agreed within 0.05 eV on a centre and 1 point on a share nine times in ten, but another choice of orbitals often changes a share by 10 to 60% of itself, and typically moves a centre by 0.1 eV, or by 0.3 for an early metal's d and 0.7 for a metal's p."}, "notes": ["Our DFT code projects the states on free atoms' orbitals, made orthogonal by Löwdin's method, and our own script averages over energy, so counts and shares are approximate.", "A shell's centre is the mean energy of the middle 80% of its filled states, over all its element's atoms, and its marks are the means around their 10% and 90% points. Its count includes its share of the bonds, so a formally empty shell has one too.", "What a shell has below the lowest energy that is counted, as in the 2s bands of N, O and F, is left out, so its count can be short.", "Energies are from the valence-band top, and states are counted down to −12 eV. A shell may have gaps between its marks, so its centre is a mean and needn't be a level. Weight in a distant band can pull a mark far out, and the centre too.", "The shares of the highest filled and the lowest empty state are means over any states that are degenerate with them. Those within 0.3 eV can differ, since a flatter band nearby can outweigh that state.", "The rest of the states lies in shells that aren't named, such as most elements' outer s, or in no orbital, as between the atoms. Most metals' empty p shells aren't projected on, so their neighbours' counts and shares take in part of that weight.", "The d shells of Pr, Pm and Sm are wide enough to take in part of the neighbours' states, so their weight in the filled states can be too high.", "The remaining notes are on the crystal's structure and ground state.", "Pr, Pm and Sm are calculated as trivalent, with their 4f electrons held in the core, so those moments and levels are left out. Their PAW files are pslibrary's, regenerated with an added f projector that was set by agreement with VASP.", "Sm's empty 4f level may really lie below the conduction band, and narrow the gap."], "caution": "The crystal's structure or ground state is in some doubt; see the notes after the results.", "structure": {"cell": {"a": 6.253, "b": 10.831, "c": 6.252, "beta": 109.46}, "sites": [["Pr", "2a", 0, 0, 0], ["Pm", "2d", 0, 0.5, 0.5], ["Pm", "4h", 0, 0.1675, 0.5], ["Sm", "4g", 0, 0.3335, 0], ["N", "4i", 0.2549, 0, 0.7501], ["N", "8j", 0.2475, 0.331, 0.7497]], "relaxed_in": "r²SCAN", "starting_structure": "a calculated one from the Alexandria database"}, "values": {"filled_shells": {"Pr 5d": {"electrons_per_atom": 1.5, "centre_eV": -1.81, "lower_mark_eV": -3.0, "upper_mark_eV": -0.9}, "Pm 5d": {"electrons_per_atom": 1.5, "centre_eV": -1.78, "lower_mark_eV": -3.0, "upper_mark_eV": -0.9}, "Sm 5d": {"electrons_per_atom": 1.5, "centre_eV": -1.77, "lower_mark_eV": -2.9, "upper_mark_eV": -0.9}, "N 2p": {"electrons_per_atom": 4.1, "centre_eV": -1.57, "lower_mark_eV": -2.7, "upper_mark_eV": -0.7}}, "shares_within_0.3_eV_of_the_valence_band_top_percent": {"N 2p": 89, "Pm 5d": 3, "Sm 5d": 2, "Pr 5d": 1, "the rest": 4}, "shares_within_0.3_eV_of_the_conduction_band_bottom_percent": {"Pm 5d": 41, "Sm 5d": 26, "N 2p": 17, "Pr 5d": 15, "the rest": 1}, "shares_of_the_highest_filled_state_percent": {"N 2p": 97, "the rest": 3}, "shares_of_the_lowest_empty_state_percent": {"Pm 5d": 50, "Sm 5d": 31, "Pr 5d": 18}}, "ground_state": {"method": "r²SCAN", "program": "our DFT code", "energy_above_hull_meV_per_atom": 5, "magnetic_order_without_4f_moments": "none"}, "notes_on_the_results": {"notes": ["The remaining notes are on the crystal's structure and ground state.", "In r²SCAN, a gap as narrow as this crystal's is often half the real one, or less."]}, "run_times": {"this_property": ["Our DFT code, r²SCAN single point with density of states (12 atoms, 180 k-points, 1,210-point k-mesh for the density of states): 31 s on 16 vCPUs (Intel Xeon)."]}}